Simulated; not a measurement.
{"formula": "Ag2CdSnSe3S", "space_group": "Cm", "property": "point defect", "of": {"defect": "S vacancy"}, "method": {"name": "HSE06 supercell at one k-point, with the atoms held where r²SCAN+rVV10 left them after a search in PBEsol, and corrected for its size", "program": "VASP 6.6.1, with our DFT code for the band gap and the permittivities, our DFT code for the step to the valence-band top, and pydefect 0.10.1 for the correction", "known_error": "Seven anion vacancies' levels were 0.5 eV from measured ones on average. Any check of this hybrid's levels against measurement, here or in the notes, used r²SCAN's step from the supercell's highest filled level to the valence-band top. None was repeated with the hybrid's own step, which is used here. That step is calculated in our DFT code, and is taken to be the same in VASP."}, "notes": ["Charges from +2 to 0 were calculated, in a supercell of 48 atoms whose images lie 11.2 Å apart. There, at one mean-value k-point, away from Γ, VASP relaxed seven defect structures with PBEsol, and then, with r²SCAN+rVV10, the best at each charge that the defect held. A relaxation stops, often at its first step in the second functional, once it is predicted to gain under 4 meV more in the first or 8 meV in the second, and that gain is counted. One that runs out of steps may have up to 50 meV left. The size correction (after Kumagai and Oba) uses a static permittivity of 9.9 to 11.5 by axis, from our DFT code's perturbation theory with r²SCAN. That functional gives this crystal a direct gap of only 0.28 eV, so the permittivity is a rough one, from a coarse k-mesh that avoids the points of high symmetry.", "Only the nearest neighbours are listed, so longer bonds may be left out.", "The remaining notes are on the crystal's structure and ground state.", "r²SCAN+rVV10 puts Cu's and Ag's filled d levels too high, so such a compound's gap is typically 0.6 to 1.1 eV too narrow, and can close."], "caution": "Some of these results are doubtful; see the notes after them.", "values": {"host_band_gap_eV": 0.82, "stable_charges": [2, 0], "further_charges_may_be_stable": true, "transition_levels": [{"charges": "+2/0", "above_valence_band_eV": 0.18, "below_conduction_band_eV": 0.64}]}, "structure": {"cell": {"a": 8.29, "b": 8.4, "c": 7.368, "beta": 123.9}, "sites": [["Ag", "4b", 0, 0.2329, 0], ["Cd", "2a", 0.4971, 0, 0.4806], ["Sn", "2a", 1.0028, 0, 0.4867], ["Se", "2a", 0.6324, 0, 0.2278], ["Se", "4b", 0.1202, 0.2434, 0.7351], ["S", "2a", 0.1245, 0, 0.253]], "relaxed_in": "r²SCAN+rVV10", "starting_structure": "a calculated one from the Open Quantum Materials Database"}, "ground_state": {"method": "r²SCAN+rVV10", "program": "our DFT code", "energy_above_hull_meV_per_atom": 18, "magnetic_order": "none"}, "notes_on_the_results": {"notes": ["VASP then ran HSE06 on three of the defect's structures and on the perfect cell, with the atoms held. Those are the states that were stable in r²SCAN or might become so, and the hybrid hasn't tested any other charge. The valence-band top is the perfect cell's highest level, moved by HSE06's own step from its k-point to the true top, and the gap of 0.8 eV is HSE06's by our DFT code. These values leave out spin–orbit coupling, which narrows the ground state's gap by 0.03 eV. The step from the perfect cell's highest filled level to the valence-band top is 0.21 eV, by two HSE06 runs in our DFT code on r²SCAN+rVV10's structures: the perfect supercell at its one k-point, and the crystal's own cell on a k-mesh. Having only one k-point shifts that level, usually downwards through the exact exchange, and counting the step from it cancels that error.", "As the Fermi level rises through the gap, the defect's charge goes from +2 to 0. (+2/0) lies 0.18 eV above the valence-band top and 0.64 eV below the conduction-band bottom. It takes more than one electron at once (negative U), and there the charge +1 lies 0.33 eV higher. No negative state was found to be stable in the gap.", "Counting from the valence-band top, the study from r²SCAN+rVV10's energies, in the same gap, has (+2/0) at 0.12 eV.", "At a charge of +2, one Sn atom nearby moves 1.2 Å away from the site, and then has 3 Se at 2.51 Å and 1 Ag at 2.93 Å. At a charge of 0, its nearest Sn (at first 2.43 Å away) moves about 0.6 Å inwards, its 2 nearest Ag (at first 2.49 Å away) move about 0.75 Å outwards, and its nearest Cd (at first 2.56 Å away) moves about 0.8 Å outwards.", "No run was made at a negative charge, since the search stops where PBEsol shows no level of the defect's own for more electrons, so such a state isn't ruled out. That near the valence-band top, and at so high a charge, (+2/0) may not lie in the gap at all, given the error of the correction for the cell's size."]}, "run_times": {"this_property": ["Our DFT code, r²SCAN single point, 2 runs (8 atoms): 12 s (45 k-points) and 30 s (180 k-points) on 4 vCPUs (AMD EPYC).", "Our DFT code, r²SCAN single point with band energies (8 atoms, 120 k-points, bands at 172 k-points): 19 s on 16 vCPUs (AMD EPYC).", "Our DFT code, r²SCAN single point with band energies, 2 runs (8 atoms): 17 s (100 k-points, bands at 4 k-points) and 21 s (120 k-points, bands at 5 k-points) on 4 vCPUs (AMD EPYC).", "Our DFT code, HSE06 single point with band energies, 2 runs (8 atoms, 75 k-points): 1.8 min (bands at 1 k-point) and 2.6 min (bands at 5 k-points) on 16 vCPUs.", "Our DFT code, HSE06 single point (8 atoms, 75 k-points): 2.3 min on 16 vCPUs (Intel Xeon).", "Our DFT code, r²SCAN DFPT permittivity and Born charges with their ground state (8 atoms, 45 k-points): 2.2 min on 16 vCPUs (AMD EPYC).", "Our DFT code, r²SCAN DFPT Γ-point phonons with their ground state (8 atoms, 45 k-points): 7.6 min on 16 vCPUs (AMD EPYC).", "pydefect, finite-size charge corrections, 11 runs: 2 to 3 s each on 4 vCPUs (AMD EPYC), summing to 24 s.", "Our DFT code, HSE06 single point of the perfect supercell for the step to the valence-band top (48 atoms, 1 k-point): 33 s on 16 vCPUs (Intel Xeon).", "Our DFT code, HSE06 single point with band edges for the step to the valence-band top (8 atoms, 100 k-points): 34 s on 16 vCPUs (Intel Xeon).", "Its runs, timed or not, include those on the perfect crystal, and the semilocal search for the defect's structures."]}}